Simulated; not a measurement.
{"formula": "C22H12Cl2N2O", "space_group": "P-1", "property": "band gap", "method": {"name": "HSE06, without phonons or spin–orbit coupling, but for the values that name the coupling", "program": "dft", "known_error": ""}, "notes": ["Coordinates of k are in the reciprocal axes of the conventional cell."], "structure": {"cell": {"a": 7.634, "b": 8.903, "c": 13.386, "alpha": 78.43, "beta": 85.64, "gamma": 72.84}, "sites": [["C", "2i", 0.0079, 0.3747, 0.3515], ["C", "2i", 0.0208, 0.9835, 0.3162], ["C", "2i", 0.0609, 0.8388, 0.271], ["C", "2i", 0.0941, 0.1125, 0.2948], ["C", "2i", 0.1088, 0.5314, 0.589], ["C", "2i", 0.128, 0.9814, 0.6129], ["C", "2i", 0.1436, 0.8303, 0.5916], ["C", "2i", 0.248, 0.1376, 0.1219], ["C", "2i", 0.2449, 0.7591, 0.2328], ["C", "2i", 0.2444, 0.1414, 0.2262], ["C", "2i", 0.2463, 0.5855, 0.5285], ["C", "2i", 0.2386, 0.0788, 0.5695], ["C", "2i", 0.253, 0.6579, 0.1638], ["C", "2i", 0.265, 0.7331, 0.5307], ["C", "2i", 0.3989, 0.1515, 0.06], ["C", "2i", 0.3973, 0.1651, 0.2657], ["C", "2i", 0.4076, 0.7732, 0.2656], ["C", "2i", 0.4198, 0.5734, 0.1276], ["C", "2i", 0.42, 0.4098, 0.8387], ["C", "2i", 0.4236, 0.3108, 0.77], ["C", "2i", 0.4514, 0.8214, 0.7957], ["C", "2i", 0.4495, 0.8302, 0.8982], ["H", "2i", 0.0977, 0.413, 0.5904], ["H", "2i", 0.1131, 0.4109, 0.3024], ["H", "2i", 0.1261, 0.6479, 0.1384], ["H", "2i", 0.3378, 0.5076, 0.4821], ["H", "2i", 0.2979, 0.2979, 0.7458], ["H", "2i", 0.3735, 0.7765, 0.4894], ["H", "2i", 0.334, 0.8049, 0.7636], ["H", "2i", 0.3311, 0.8208, 0.9464], ["H", "2i", 0.3964, 0.1472, 0.98], ["H", "2i", 0.4052, 0.8488, 0.32], ["H", "2i", 0.3976, 0.1672, 0.3465], ["H", "2i", 0.4257, 0.4954, 0.0743], ["O", "2i", 0.0657, 0.2183, 0.7334], ["N", "2i", 0.0067, 0.775, 0.6489], ["N", "2i", 0.3315, 0.1575, 0.5311], ["Cl", "2i", 0.0642, 0.1122, 0.0652], ["Cl", "2i", 0.2106, 0.5141, 0.8857]], "relaxed_in": "r²SCAN+rVV10", "starting_structure": "a measured one from the Crystallography Open Database"}, "values": {"band_gap_eV": 2.84, "gap_type": "direct", "valence_top_at": "zone-boundary point k = (0, 0.5, 0.5)", "conduction_bottom_at": "zone-boundary point k = (0, 0.5, 0.5)", "least_direct_gap_eV": 2.84, "band_gap_with_spin_orbit_eV": 2.84}, "ground_state": {"method": "r²SCAN+rVV10", "program": "dft", "energy_above_hull_meV_per_atom": 320, "band_gap_eV": 2.18, "magnetic_order": "none"}, "notes_on_the_results": {"notes": ["The valence bands are as high at a point near k = (0.07, 0.46, −0.06), to within 0.01 eV.", "Spin–orbit coupling doesn't change the gap in r²SCAN on this structure, and so is taken not to change HSE06's.", "The remaining notes are on the crystal's structure and ground state.", "Its volume ends 7% smaller than in the measured structure from which it began. The calculation leaves out thermal and zero-point expansion."]}, "run_times": {"this_property": ["HSE06 single point with band energies (78 atoms, 8 k-points, bands at 5 k-points): 85 s on 32 vCPUs (Intel Xeon).", "r²SCAN single point, 2 runs (78 atoms): 17 s (12 k-points) and 23 s (60 k-points) on 16 vCPUs (Intel Xeon).", "r²SCAN single point with band energies, 2 runs (78 atoms, 12 k-points): 12 s (bands at 23 k-points) and 42 s (bands at 66 k-points) on 16 vCPUs.", "r²SCAN+SOC single point with band energies (78 atoms, 12 k-points, with a search for the band edges over many further k-points): 31 s on 16 vCPUs (Intel Xeon).", "Together these used 79 vCPU-minutes.", "Of these, the runs added for a study of the band edges with spin–orbit coupling (methods run: r²SCAN, r²SCAN+SOC) used 33 vCPU-minutes.", "A calculation may also rest on runs that weren't added for it."]}}